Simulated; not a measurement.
{"formula": "Zn2GeSiP4", "space_group": "I-4", "property": "point defect", "of": {"defect": "Li on Zn's site", "site": ["Zn", "2c", 0, 0.5, 0.25]}, "method": {"name": "r²SCAN supercell at one k-point, searched from several starting structures in PBEsol, corrected for its size, and set against HSE06's band edges", "program": "VASP 6.6.1, with our DFT code for the band edges and the permittivity, and pydefect 0.10.1 for the correction", "known_error": "Twenty-four acceptors' levels were 0.26 eV from measured ones on average, and mostly too deep; formation energies were 0.5 eV off for Schottky and Frenkel pairs, nearly all in halides, and a like calculation of neutral oxygen vacancies was 0.8 eV off."}, "notes": ["Only the nearest neighbours are listed, so longer bonds may be left out.", "The remaining notes are on the crystal's structure and ground state.", "The gap in r²SCAN is typically 20 to 30% too narrow, by our tests."], "structure": {"cell": {"a": 5.413, "c": 10.595}, "sites": [["Zn", "2a", 0, 0, 0], ["Zn", "2c", 0, 0.5, 0.25], ["Ge", "2b", 0, 0, 0.5], ["Si", "2d", 0, 0.5, 0.75], ["P", "8g", 0.2395, 0.2563, 0.6277]], "relaxed_in": "r²SCAN", "starting_structure": "a calculated one from the Open Quantum Materials Database"}, "values": {"host_band_gap_eV": 1.89, "stable_charges": [0, -1], "transition_levels": [{"charges": "0/-1", "above_valence_band_eV": 0.04, "below_conduction_band_eV": 1.85, "kind": "shallow acceptor"}], "formation_energy_with_fermi_level_at_valence_band_top_eV": {"0": 1.33, "-1": 1.36}, "formation_energy_with_fermi_level_in_mid_gap_eV": 0.42, "growth_for_these_energies": {"favours_the_defect": "most", "chemical_potentials_from_elements_at_0_K_eV": {"Li": -1.23, "Zn": -0.94}, "in_equilibrium_with": ["elemental Ge", "solid ZnGeP₂ from the Materials Project", "solid ZnSiP₂ from the Materials Project", "solid Li₂SiP₂ from OQMD", "solid Li₃Si₃P₇ from OQMD"]}}, "ground_state": {"method": "r²SCAN", "program": "our DFT code", "energy_above_hull_meV_per_atom": 0, "magnetic_order": "none"}, "notes_on_the_results": {"notes": ["Charges from +1 to −1 were calculated, in a supercell of 48 atoms whose images lie 10.1 Å apart. There, at one mean-value k-point, away from Γ, VASP relaxed eight defect structures with PBEsol, and then, with r²SCAN, the best at each charge that the defect held. A relaxation stops, often at its first step in the second functional, once it is predicted to gain under 4 meV more in the first or 8 meV in the second, and that gain is counted. One that runs out of steps may have up to 50 meV left. The size correction (after Kumagai and Oba) uses a static permittivity of 11.7 to 11.9 by axis. Of two sites it is on the one that is lowest at a charge of −1, by 0.05 eV in PBEsol. Its other charges were started only there, and on another site its levels may differ.", "Aligned by the mean electrostatic potential, HSE06's valence-band top lies 0.30 eV below r²SCAN's, and its conduction-band bottom 0.17 eV above r²SCAN's, whose gap is 1.41 eV with the supercell's settings. Unless it is said below, a deep level stays put while those edges move, so its depth changes by that edge's shift.", "The level (0/−1) is shallow: no deeper state of its hole was found by a search that began in PBEsol, and a hydrogen-like model with a calculated band mass of 0.37 free-electron masses binds it by roughly 0.036 eV.", "At a charge of −1, it has 4 P at 2.38 Å, where Zn had 4 P at 2.36 Å.", "With the Fermi level less than 0.52 eV below the conduction-band bottom its energy is below zero, so it would form until it had pushed the Fermi level back."]}, "run_times": {"this_property": ["Our DFT code, r²SCAN single point (8 atoms, 75 k-points): 7 s on 4 vCPUs (AMD EPYC).", "Our DFT code, HSE06 single point with band energies, 2 runs (8 atoms, 5×5×5 k-mesh): 62 s (bands at 1 k-point) and 91 s (bands at 3 k-points) on 16 vCPUs (AMD EPYC).", "Our DFT code, r²SCAN single point with band energies (8 atoms, 128 k-points, bands at 4 k-points): 10 s on 4 vCPUs (AMD EPYC).", "Our DFT code, r²SCAN DFPT Γ-point phonons, permittivity and Born charges with their ground state (8 atoms, 5×5×5 k-mesh, further k-points of its own for the field's response): 27 s on 16 vCPUs (AMD EPYC).", "pydefect, finite-size charge corrections, 7 runs: 2 s each on 4 vCPUs (Intel Xeon), summing to 14 s.", "Its runs, timed or not, include those on the perfect crystal, and any on an element, but not those behind its hull of competing phases."]}}